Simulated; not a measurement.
{"material": "amorphous Hf₄₇Si₃₁Zr₂₂ oxynitride with 33% N", "nominal_atomic_percent": {"Hf": 17.3, "N": 20.85, "O": 42.34, "Si": 11.41, "Zr": 8.1}, "how_its_cells_were_made": "The learned potential PET-MAD-S 1.6 cooled 6 melts of about 99 atoms (starting temperature 4200 to 4400 K) at 93 to 97 K/ps, with its pressure corrected to DFT's, to 45% of their starting temperature, and then to 300 K in a few ps. VASP, in r²SCAN+rVV10 without spin, then relaxed each glass's atoms and volume at 0 K. Springs kept the hot anions from pairing. So fast a quench leaves more disorder than a real glass has, and the composition may really crystallise or unmix.", "cell": "Number 2 of 6. One cell's values scatter about the glass's.", "atoms_in_the_cell": {"Hf": 18, "N": 22, "O": 43, "Si": 12, "Zr": 8}, "structure": {"method": "A learned potential's quench, last relaxed in r²SCAN+rVV10 by our DFT code.", "cubic_cell_side_angstrom": 11.044, "positions_angstrom": {"Hf": [[0.34, 2.87, 0.46], [1.36, 0.81, 2.92], [10.37, 3.82, 3.55], [1.11, 8.28, 9.59], [3.36, 1.77, 5.5], [3.09, 1.17, 9.39], [3.4, 4.31, 7.52], [0.81, 7.17, 6.95], [9.28, 10.4, 10.52], [9.35, 5.74, 9.33], [2.35, 3.98, 2.97], [5.86, 10.41, 5.44], [0.37, 7.05, 3.92], [8.52, 1.43, 3.86], [1.34, 9.19, 1.39], [8.75, 5.25, 6.09], [5.19, 2.28, 2.56], [8.32, 6.91, 2.19]], "N": [[1.54, 8.26, 5.39], [10.29, 5.77, 2.46], [4.03, 9.71, 6.07], [7.7, 6.14, 4.46], [2.66, 8.02, 8.08], [4.92, 6.77, 4.93], [5.6, 8.32, 8.54], [11.04, 10.41, 2.38], [8.35, 3.56, 4.43], [10.5, 1.57, 4.26], [1.5, 2.68, 5.8], [5.72, 4.01, 4.08], [1.97, 7.76, 2.73], [0.29, 9.14, 7.87], [0.83, 2.75, 2.4], [4.88, 0.26, 9.53], [7.49, 4.96, 2.01], [1.03, 4.99, 4.2], [2.14, 4.51, 0.87], [1.92, 0.22, 4.86], [2.8, 10.41, 2.17], [1.61, 5.22, 7.07]], "O": [[8.96, 9.62, 6.65], [7.17, 4.36, 6.86], [4.2, 5.65, 10.88], [7.23, 2.26, 2.21], [10.35, 6.67, 5.71], [5.26, 0.54, 1.78], [9.74, 8.19, 3.25], [10.63, 4.69, 10.83], [6.71, 8.52, 5.6], [0.14, 0.29, 6.68], [6.71, 7.83, 2.91], [7.52, 0.42, 9.99], [1.77, 1.67, 10.85], [8.8, 9.33, 1.17], [8.41, 10.55, 3.41], [11.0, 6.69, 8.9], [5.19, 1.22, 4.67], [9.94, 1.53, 10.76], [0.15, 9.62, 10.73], [7.84, 3.42, 10.76], [3.43, 4.31, 5.14], [9.51, 3.1, 1.78], [2.71, 8.29, 10.98], [3.4, 3.44, 9.49], [10.37, 4.06, 5.8], [8.39, 6.59, 7.75], [7.51, 1.05, 5.48], [2.77, 1.0, 7.43], [4.59, 2.75, 6.84], [4.49, 3.18, 0.95], [4.95, 9.18, 0.78], [4.6, 5.7, 7.64], [3.79, 5.5, 2.82], [0.74, 7.02, 0.45], [6.54, 10.57, 7.45], [9.14, 6.61, 0.22], [2.45, 10.29, 9.3], [8.61, 8.93, 9.4], [6.9, 1.95, 8.15], [3.24, 2.19, 3.36], [4.93, 9.68, 3.54], [9.4, 3.97, 8.48], [9.66, 0.3, 8.6]], "Si": [[6.45, 7.35, 4.45], [7.98, 3.48, 1.32], [7.25, 4.64, 3.68], [6.38, 0.5, 8.79], [0.96, 4.3, 5.82], [3.59, 4.14, 11.0], [0.57, 1.27, 5.48], [4.56, 10.17, 1.99], [4.52, 5.24, 4.33], [10.59, 5.96, 0.82], [9.51, 9.71, 2.6], [10.15, 10.3, 7.46]], "Zr": [[2.88, 6.5, 1.13], [2.9, 9.24, 4.2], [7.59, 8.56, 7.78], [6.5, 2.77, 6.07], [8.66, 2.25, 9.31], [4.4, 7.63, 7.05], [4.33, 9.25, 9.86], [2.12, 10.05, 7.12]]}}, "density": {"method": "The volume that VASP's r²SCAN+rVV10 gave after the learned potential's quench.", "known_error": "It was 4% from the measured density (root mean square) in 45 oxide glasses and dense films.", "g_per_cm3": 6.5}, "thermal_conductivity": {"method": "Calculated by the harmonic theory of Allen and Feldman, in r²SCAN+rVV10 without spin, by our plane-wave PAW DFT code. That relaxed the cell's atoms again at its volume, to 0.003 eV/Å, and found its force constants by perturbation theory, at 500 eV and Γ. They were interpolated to 4×4×4 wavevectors, with the long-ranged forces of the Born charges. A mode's diffusivity sums its couplings to the others by the heat flux, and we gave that sum's delta function a Gaussian's standard deviation of 1.3 meV, which is four spacings of the lower half of the modes. The modes have Bose–Einstein statistics, and the structure is frozen at every temperature. Anharmonicity, the long free paths of sound waves, any electrons' heat and a film's interfaces are left out.", "known_error": "It usually reads low, and it failed its check on films. For about 55 bulk oxide glasses at room temperature, it gave a median 0.8 of the measured value, and 0.65 to 1.1 for eight in ten. About a quarter of those were measured as diffusivities, which we multiplied by our own heat capacities. For 19 oxide and nitride films the median was 0.8 too, but that range was 0.5 to 1.6, and it predicted the changes between one laboratory's films no better than assuming none. In–Zn and In–Ga–Zn oxides read 0.45 to 0.75, and no oxide of Hf or Zr could be checked. Other temperatures are nearly unchecked, and the cold values can be much lower still, as Si₃N₄'s was at 100 K.", "at_300_k_w_per_m_k": 0.656, "along_x_y_and_z_at_300_k_w_per_m_k": [0.637, 0.671, 0.66], "by_temperature_w_per_m_k": {"100 K": 0.316, "150 K": 0.437, "200 K": 0.53, "250 K": 0.602, "300 K": 0.656, "400 K": 0.728, "500 K": 0.77, "600 K": 0.796}}, "dielectric_response": {"method": "Perturbation theory in r²SCAN+rVV10 by our DFT code, on a shifted 2×2×2 mesh, with the ions' part from the harmonic modes at Γ. One soft mode can dominate that part in a cell.", "known_error": "These weren't themselves checked against measurements. In 356 oxide cells both constants were a median 2% above those of a method in VASP, whose static constant erred by about 25% against measured oxides. That one was 1.6 to 1.8 times too high for five of nine films with much La or Zr, and only 0.4 to 0.6 of the four highest measured constants, those of Nb₂O₅, SrTa₂O₆, LaLuO₃ and a bismuth borate.", "electronic_dielectric_constant": 4.47, "static_dielectric_constant": 17.1, "mean_born_charges_e": {"Hf": 4.74, "N": -2.78, "O": -2.37, "Si": 3.37, "Zr": 4.68}}, "run_times": ["r²SCAN+rVV10 relaxation, perturbation theory with a field and Allen–Feldman sums in our DFT code (103 atoms): 730 s on 16 vCPUs (AMD EPYC)."]}